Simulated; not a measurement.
{"formula": "Sr4FeOsO8", "space_group": "Cmmm", "property": "Bader charges", "method": {"name": "r²SCAN+U (U = 2.5 eV on Fe), with Bader's analysis of the density", "program": "our DFT code", "known_error": "In our tests on over 100 crystals, our DFT code's and VASP's mean charges of an element differed by 0.01 e in the median, and by about 0.3 e at most, in perchlorates, where our DFT code's match a calculation with all the electrons."}, "notes": ["Sites are numbered by element in the order of the structure's list, and are given only where an element's atoms differ by 0.05 e or more.", "A Bader charge is not an oxidation state: in a salt it's usually smaller, and in an alloy it also counts how the atoms share the space.", "Our own script averages the atoms' charges, and gives any maximum of the density on a bond between two like atoms of a non-metal or metalloid to those atoms.", "The values leave out spin–orbit coupling.", "The remaining notes are on the crystal's structure and ground state.", "With spin–orbit coupling a gap in r²SCAN+U is usually too narrow, so it needn't be nearer the real one than the gap without.", "The magnetic orders were compared without spin–orbit coupling, which is strong on Os, and can change which is lowest.", "r²SCAN+U can choose the wrong magnetic order, or give one to a crystal that really has none."], "caution": "The crystal's structure or ground state is in some doubt; see the notes after the results.", "values": {"mean_charges_e": {"Sr": 1.6, "Fe": 1.91, "Os": 2.29, "O": -1.32}, "charges_of_unlike_sites_e": {"O1": -1.44, "O2": -1.32, "O3": -1.27}, "mean_basin_volumes_Å3": {"Sr": 16.5, "Fe": 7.2, "Os": 10.2, "O": 13.8}}, "structure": {"cell": {"a": 5.553, "b": 12.575, "c": 5.554}, "sites": [["Sr", "4i", 0, 0.354, 0], ["Sr", "4j", 0, 0.1443, 0.5], ["Fe", "2a", 0, 0, 0], ["Os", "2c", 0.5, 0, 0.5], ["O", "4i", 0, 0.1615, 0], ["O", "4j", 0, 0.3411, 0.5], ["O", "8o", 0.2526, 0, 0.2549]], "relaxed_in": "r²SCAN+U (U = 2.5 eV on Fe)", "starting_structure": "a guess, made by putting other elements into another crystal's structure, and relaxing or resizing it with learned potentials"}, "ground_state": {"method": "r²SCAN+U", "program": "our DFT code", "energy_above_hull_meV_per_atom": 0, "magnetic_order": "antiferromagnetic"}, "notes_on_the_results": {"notes": ["The remaining notes are on the crystal's structure and ground state.", "In its magnetic order, a distortion shifts atoms by up to 0.03 Å, which is averaged out in the structure that is given.", "The crystal has moments on Os, which has no U, and in our tests on such compounds the gap in r²SCAN+U was typically a third of HSE06's."]}, "run_times": {"this_property": ["Our DFT code, r²SCAN+U single point with Bader charges (28 atoms, 120 k-points, spin-polarised): 2.1 min on 16 vCPUs (Intel Xeon)."]}}